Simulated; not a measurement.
{"formula": "SrPt2SnSi", "space_group": "P4/nmm", "property": "Bader charges", "method": {"name": "r²SCAN, with Bader's analysis of the density", "program": "our DFT code", "known_error": "In our tests on over 100 crystals, our DFT code's and VASP's mean charges of an element differed by 0.01 e in the median, and by about 0.3 e at most, in perchlorates, where our DFT code's match a calculation with all the electrons."}, "notes": ["Sites are numbered by element in the order of the structure's list, and are given only where an element's atoms differ by 0.05 e or more.", "A Bader charge is not an oxidation state: in a salt it's usually smaller, and in an alloy it also counts how the atoms share the space.", "Our own script averages the atoms' charges, and gives any maximum of the density on a bond between two like atoms of a non-metal or metalloid to those atoms.", "Electrons between the atoms, as in an electride, count as an atom's unless the density has a maximum there.", "The values leave out spin–orbit coupling."], "values": {"mean_charges_e": {"Sr": 1.43, "Pt": -1.37, "Sn": 0.38, "Si": 0.93}, "charges_of_unlike_sites_e": {"Pt1": -1.22, "Pt2": -1.53}, "mean_basin_volumes_Å3": {"Sr": 17.5, "Pt": 25.6, "Sn": 21.1, "Si": 12.6}}, "structure": {"origin_choice": 2, "cell": {"a": 4.451, "c": 10.327}, "sites": [["Sr", "2c", 0.25, 0.25, 0.2369], ["Pt", "2a", 0.75, 0.25, 0], ["Pt", "2c", 0.25, 0.25, 0.6601], ["Sn", "2b", 0.75, 0.25, 0.5], ["Si", "2c", 0.25, 0.25, 0.89]], "relaxed_in": "r²SCAN", "starting_structure": "a calculated one from the Open Quantum Materials Database"}, "ground_state": {"method": "r²SCAN", "program": "our DFT code", "energy_above_hull_meV_per_atom": 4, "magnetic_order": "none"}, "run_times": {"this_property": ["Our DFT code, r²SCAN single point with Bader charges (10 atoms, 432 k-points): 26 s on 4 vCPUs (AMD EPYC)."]}}